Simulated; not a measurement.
{"film": "amorphous SiO₂ of low density", "guest": "Os", "method": "Plane-wave PAW DFT in our DFT code, at Γ, in fixed periodic cells with one added atom of the guest. Many starts were proposed by a learned potential, and r²SCAN found every structure here, with a cutoff of 330 eV, coarse grids and a held total spin. Energies are single points at those structures, with a free spin and the program's search for lower electronic states, in r²SCAN, r²SCAN+rVV10 and PBEsol at 570 eV, and in HSE06 and DD-PBE0 at 510 eV. (The cutoffs are smooth, and the program's warnings quote their upper ends, 10% higher.) Another method may prefer another site, spin or path than r²SCAN's. DD-PBE0 is PBE0 with 1/ε∞ of exact exchange, here 0.51. A full shell with a wide gap was tested for a magnetic state only in r²SCAN. There is no spin–orbit coupling, and no thermal or zero-point term. A cell's highest filled and lowest empty Kohn–Sham levels are given where they lie at the guest, shifted for its images, which can put them outside the gap.", "cells": "The film is modelled by 5 periodic cells, with no surface, which were chosen from 12 for a low energy and a wide gap. Each was built from chosen groups, with no dangling bond, by Wooten, Winer and Weaire's bond switching on our own rough springs, at a chosen 1.8 g/cm³, so its chemistry is assumed, and a deposited film has more defects. The learned potential PET-MAD-S 1.6 then relaxed each, with or without a brief anneal, and kept whichever of 60 or more local disturbances lowered it, and r²SCAN+rVV10 relaxed it to zero stress. This record uses 2 of them.", "check_against_measurements": "We found no measured energy of solution or charge level to check these against. Ten ions' bonds in silica, two silicate glasses and As₂Se₃ were a mean of 3.7% from those in X-ray absorption, and mostly too long, which missed our mark of 3%. The measured ions have compensating charges nearby, which these lack, and six are in a glass of another composition.", "known_errors": "Cells scatter by a median 0.14 eV, and in 10 trials another seed's first search moved the stablest energy by a mean of 0.15 eV (each about 6% of a typical one), and at worst by 0.65 eV. In cells four times as large, 9 energies at charge +1 moved by a mean of 0.02 eV (about 1%), 16 at +2 by 0.10 eV (2%), and 10 at higher charges by 0.25 eV (5%), and at worst by 0.53 eV. About a tenth of charged sites have a potential that is centred away from the guest, and can be further off. VASP's r²SCAN, at the same structures, differed from 21 energies of solution by a mean of 0.04 eV (1.5%). A search twice as hard found a site over 0.1 eV lower for 16 of 81 charges, and ended that much higher for 3. Real films have rarer and deeper sites, and other defects, than a few small cells do, and their density may differ.", "film_alone": {"atoms_in_a_cell": {"Si": 36, "O": 72}, "density_g_per_cm3": 1.97, "r²SCAN_permittivity_at_Γ_as_a_median_of_three_cells": {"static": 3.31, "optical": 1.98}, "gap_at_Γ_eV": {"r²SCAN": 6.48, "r²SCAN+rVV10": 6.36, "PBEsol": 5.73, "HSE06": 7.53, "DD-PBE0": 10.99}}, "definitions": "An energy of solution is that of moving one atom from its own crystal (hcp Os, relaxed in each semilocal method on a dense mesh), or from the vacuum, to the lowest site found in a cell. Any electrons go to or from the middle of that method's gap. A real contact sets another Fermi level, and each eV higher adds the charge × 1 eV, so a negative energy needn't mean that the metal dissolves. A charge is the whole cell's, and needn't be the guest's oxidation state. Its images are corrected by Kumagai and Oba's scheme. Charges from −1 to +2 were tried. A learned potential relaxed over 100 starts in a cell, in its voids and its bonds, and at each charge r²SCAN relaxed the lowest few and some others. The guest replaces no atom, so a slow reaction with the film could end lower. A charge has values only if r²SCAN leaves no loose electron, hole or spin in the film in at least half of the cells, though the film's own bonds may take up or give a pair of electrons. A level under 0 or over the gap lies in a band. Two of the film's atoms count as bonded up to 0.33 Å over their covalent radii's sum, unless both are Si, Ge, B or P and they share two or more N, O or C neighbours. A bond is listed as broken or made only if their distance also changes by over 0.5 Å, and a metal's contacts with metals, Si or Ge aren't listed.", "stablest_charge_at_mid-gap": {"r²SCAN": "0", "r²SCAN+rVV10": "0", "PBEsol": "0", "HSE06": "0", "DD-PBE0": "+1"}, "its_mean_energy_of_solution_eV": {"from_its_crystal": {"r²SCAN": 5.85, "r²SCAN+rVV10": 5.98, "PBEsol": 6.26}, "from_the_free_atom": {"r²SCAN": -2.23, "r²SCAN+rVV10": -2.58, "PBEsol": -3.2, "HSE06": -1.68, "DD-PBE0": -1.23}}, "references'_moments_μB": {"the_free_atom": 4.0}, "mean_charge_levels_over_the_valence_edge_eV": {"r²SCAN": {"+2/+1": 1.23, "+1/0": 2.48, "0/−1": 4.51}, "r²SCAN+rVV10": {"+2/+1": 1.25, "+1/0": 2.51, "0/−1": 4.51}, "PBEsol": {"+2/+1": 0.95, "+1/0": 1.87, "0/−1": 3.87}, "HSE06": {"+2/+1": 2.23, "+1/0": 3.32, "0/−1": 5.38}, "DD-PBE0": {"+2/+1": 4.67, "+1/0": 5.84, "0/−1": 7.77}}, "methods_agree_on": {"the_stablest_charge": false, "the_sign_from_its_crystal": true, "the_sign_from_the_free_atom": true}, "by_charge": {"−1": {"mean_from_its_crystal_eV": {"r²SCAN": 7.12, "r²SCAN+rVV10": 7.31, "PBEsol": 7.26}, "mean_from_the_free_atom_eV": {"r²SCAN": -0.96, "r²SCAN+rVV10": -1.25, "PBEsol": -2.2, "HSE06": -0.07, "DD-PBE0": 1.39}, "r²SCAN_lowest_sites": {"cell 1": {"from_its_crystal_eV": 7.07, "charge_correction_in_that_eV": 0.44, "film's_bonds_changed": {"broken": {"Si–O": 2}}, "neighbours_Å": "O 1.96, O 2.04, Si 2.30, Si 2.30", "guest's_Bader_charge_e": -0.48, "cell's_moment_μB": 1.0, "guest's_Hirshfeld_moment_μB": 0.81, "highest_filled_level": {"over_the_film's_valence_edge_eV": 4.98, "share_on_the_guest": 0.64}, "lowest_empty_level": {"over_the_film's_valence_edge_eV": 6.22, "share_on_the_guest": 0.69}, "atoms_within_3.6_Å_of_the_guest_xyz": "O -0.44 -1.20 -1.48; O 0.78 1.17 1.48; Si -1.77 0.27 1.45; Si 0.46 1.72 -1.46; Si 0.84 2.70 1.03; O -1.88 -1.21 2.24; O 1.21 2.88 -0.56; O -3.14 0.54 0.61; O 1.54 1.29 -2.64; O -0.80 2.47 -2.19; Si -0.82 -2.52 -2.25; O -1.92 1.35 2.71"}, "cell 2": {"from_its_crystal_eV": 7.18, "charge_correction_in_that_eV": 0.47, "film's_bonds_changed": {"broken": {"Si–O": 2}, "made": {"Si–Si": 1}}, "neighbours_Å": "O 1.98, O 1.98, Si 2.30, Si 2.31", "guest's_Bader_charge_e": -0.51, "cell's_moment_μB": 1.0, "guest's_Hirshfeld_moment_μB": 0.84, "highest_filled_level": {"over_the_film's_valence_edge_eV": 4.54, "share_on_the_guest": 0.61}, "lowest_empty_level": {"over_the_film's_valence_edge_eV": 5.95, "share_on_the_guest": 0.71}, "atoms_within_3.6_Å_of_the_guest_xyz": "O -0.02 -1.89 0.59; O -0.58 1.38 -1.30; Si 1.85 0.07 1.36; Si 0.28 1.91 1.27; Si -0.22 0.94 -2.78; O 1.87 1.69 1.74; Si -1.18 -2.40 1.57; O 1.35 0.49 -2.87; O 1.61 -0.76 2.78; O -0.60 1.95 2.68; O 0.15 -2.43 -2.36; O -2.65 -2.11 0.89; O -1.12 -0.33 -3.30; O 0.02 3.45 0.67; O 3.34 -0.54 1.00"}}}, "0": {"mean_from_its_crystal_eV": {"r²SCAN": 5.85, "r²SCAN+rVV10": 5.98, "PBEsol": 6.26}, "mean_from_the_free_atom_eV": {"r²SCAN": -2.23, "r²SCAN+rVV10": -2.58, "PBEsol": -3.2, "HSE06": -1.68, "DD-PBE0": -0.88}, "r²SCAN_lowest_sites": {"cell 1": {"from_its_crystal_eV": 5.87, "film's_bonds_changed": {"broken": {"Si–O": 2}}, "neighbours_Å": "O 1.90, O 1.92, Si 2.38, Si 2.40", "guest's_Bader_charge_e": -0.02, "cell's_moment_μB": 2.0, "guest's_Hirshfeld_moment_μB": 1.49, "highest_filled_level": {"over_the_film's_valence_edge_eV": 2.32, "share_on_the_guest": 0.58}, "lowest_empty_level": {"over_the_film's_valence_edge_eV": 4.02, "share_on_the_guest": 0.63}, "atoms_within_3.6_Å_of_the_guest_xyz": "O -0.55 -1.18 -1.38; O 0.73 1.18 1.33; Si -1.90 0.26 1.40; Si 0.40 1.76 -1.58; Si 0.78 2.77 0.94; O -1.93 -1.21 2.15; O 1.13 2.88 -0.65; O -3.18 0.51 0.46; O 1.44 1.29 -2.73; O -0.93 2.40 -2.22; Si -0.92 -2.47 -2.28; O -2.01 1.36 2.62"}, "cell 2": {"from_its_crystal_eV": 5.84, "film's_bonds_changed": {"broken": {"Si–O": 1}}, "neighbours_Å": "O 1.92, Si 2.23, O 2.24", "guest's_Bader_charge_e": 0.0, "cell's_moment_μB": 2.0, "guest's_Hirshfeld_moment_μB": 1.75, "highest_filled_level": {"over_the_film's_valence_edge_eV": 3.29, "share_on_the_guest": 0.68}, "lowest_empty_level": {"over_the_film's_valence_edge_eV": 4.64, "share_on_the_guest": 0.78}, "atoms_within_3.6_Å_of_the_guest_xyz": "O -0.71 -0.97 -1.49; Si 2.13 -0.66 -0.03; O 0.71 1.42 1.58; O 0.28 -2.66 1.35; O 0.31 2.06 -2.40; O 2.87 -0.18 1.38; Si 0.01 -1.64 -2.77; O 2.97 0.05 -1.24; Si 2.38 1.26 1.85; O -0.25 3.26 0.00; Si -0.01 2.93 1.57; O 2.43 -2.27 -0.07; O -2.78 1.87 0.73; Si -0.70 3.01 -1.56"}}}, "+1": {"mean_from_its_crystal_eV": {"r²SCAN": 6.61, "r²SCAN+rVV10": 6.66, "PBEsol": 7.26}, "mean_from_the_free_atom_eV": {"r²SCAN": -1.47, "r²SCAN+rVV10": -1.9, "PBEsol": -2.21, "HSE06": -1.24, "DD-PBE0": -1.23}, "r²SCAN_lowest_sites": {"cell 1": {"from_its_crystal_eV": 6.97, "charge_correction_in_that_eV": 0.45, "film's_bonds_changed": {"broken": {"Si–O": 1}}, "neighbours_Å": "O 1.82, O 2.12, Si 2.41, O 2.53", "guest's_Bader_charge_e": 0.59, "cell's_moment_μB": 3.0, "guest's_Hirshfeld_moment_μB": 2.39, "highest_filled_level": {"over_the_film's_valence_edge_eV": 0.63, "share_on_the_guest": 0.84}, "lowest_empty_level": {"over_the_film's_valence_edge_eV": 2.23, "share_on_the_guest": 0.68}, "atoms_within_3.6_Å_of_the_guest_xyz": "O -1.58 0.70 -0.57; O 1.91 -0.80 0.45; Si 0.95 2.17 0.45; O -1.67 -1.64 0.96; Si 2.89 0.34 -0.33; O 2.39 0.41 -1.86; O 2.55 1.74 0.43; Si 1.92 -1.33 2.07; O 0.57 -2.20 2.20; Si -2.27 2.17 -0.82; O 0.65 3.16 -0.81; Si -0.82 -2.86 1.67; O 0.55 2.91 1.82; O 1.88 0.00 2.93"}, "cell 2": {"from_its_crystal_eV": 6.26, "charge_correction_in_that_eV": 0.42, "film's_bonds_changed": {"broken": {"Si–O": 1}}, "neighbours_Å": "O 1.84, O 2.14, Si 2.35", "guest's_Bader_charge_e": 0.55, "cell's_moment_μB": 3.0, "guest's_Hirshfeld_moment_μB": 2.44, "highest_filled_level": {"over_the_film's_valence_edge_eV": 0.54, "share_on_the_guest": 0.84}, "lowest_empty_level": {"over_the_film's_valence_edge_eV": 2.27, "share_on_the_guest": 0.69}, "atoms_within_3.6_Å_of_the_guest_xyz": "O -0.46 -1.05 -1.45; O 0.71 1.37 1.48; Si 2.24 -0.72 -0.11; O 0.33 -2.63 1.31; O 2.82 -0.22 1.32; O 0.36 2.01 -2.44; O -0.22 3.20 -0.07; O 2.94 0.05 -1.32; Si 2.39 1.25 1.82; Si 0.01 2.94 1.50; Si 0.10 -1.72 -2.85; O -2.71 1.82 0.68; O 2.42 -2.31 -0.18; Si -0.68 2.98 -1.64; O -2.11 2.25 -1.77"}}}, "+2": {"mean_from_its_crystal_eV": {"r²SCAN": 8.62, "r²SCAN+rVV10": 8.59, "PBEsol": 9.17}, "mean_from_the_free_atom_eV": {"r²SCAN": 0.53, "r²SCAN+rVV10": 0.03, "PBEsol": -0.3, "HSE06": 0.3, "DD-PBE0": -0.41}, "r²SCAN_lowest_sites": {"cell 1": {"from_its_crystal_eV": 8.66, "charge_correction_in_that_eV": 1.6, "film's_bonds_changed": "none", "neighbours_Å": "O 2.09, O 2.10, O 2.15, O 2.17", "guest's_Bader_charge_e": 1.23, "cell's_moment_μB": 2.0, "guest's_Hirshfeld_moment_μB": 1.77, "highest_filled_level": {"over_the_film's_valence_edge_eV": -0.19, "share_on_the_guest": 0.87}, "lowest_empty_level": {"over_the_film's_valence_edge_eV": 1.3, "share_on_the_guest": 0.82}, "atoms_within_3.6_Å_of_the_guest_xyz": "O 1.48 0.88 1.19; O 1.83 -0.93 -0.43; O -1.04 -0.75 -1.73; O -1.69 0.99 0.93; Si 2.76 0.30 0.27; O -2.08 1.52 -1.82; Si -2.56 0.01 -1.91; O 0.51 -2.82 -1.49; Si -0.56 -2.15 -2.50; Si -1.56 2.66 1.34; O -3.30 -0.46 -0.54; O -0.05 2.89 1.82; Si 1.29 2.18 2.30; Si 2.06 -2.41 -1.30; Si -3.32 0.45 0.78; O 3.04 1.35 -0.90; O 0.13 3.09 -1.73"}, "cell 2": {"from_its_crystal_eV": 8.58, "charge_correction_in_that_eV": 1.68, "film's_bonds_changed": "none", "neighbours_Å": "O 2.07, O 2.10, O 2.12, O 2.14", "guest's_Bader_charge_e": 1.22, "cell's_moment_μB": 2.0, "guest's_Hirshfeld_moment_μB": 1.75, "highest_filled_level": {"over_the_film's_valence_edge_eV": -0.29, "share_on_the_guest": 0.77}, "lowest_empty_level": {"over_the_film's_valence_edge_eV": 1.19, "share_on_the_guest": 0.81}, "atoms_within_3.6_Å_of_the_guest_xyz": "O -1.49 -1.06 -0.97; O -1.37 1.12 1.13; O 1.02 1.70 0.75; O 1.43 -1.38 -0.79; Si -0.36 2.43 1.39; O 2.60 -0.49 1.42; O -2.63 -1.16 1.36; Si 2.89 -1.36 0.07; Si -2.58 -1.94 -0.02; Si -1.53 -1.01 -2.68; Si -2.45 0.20 2.15; O -0.05 -1.55 -3.02; Si 1.17 -2.27 -2.25; Si 2.43 2.62 0.40"}}}}, "doubts": ["The cells are too small for a higher charge, which may be stabler.", "Some of these results are doubtful; see the notes after them."], "notes_on_the_results": {"doubts": ["At charge 0, the cells' sites rank quite differently in DD-PBE0 than in r²SCAN, so the mean there is probably too high, and its levels unsure."]}, "run_times": ["the guest's starting places, by geometry alone, 2 runs: 11 to 13 s each on 4 vCPUs (AMD EPYC 9755).", "relaxations with a learned potential, and not DFT, 16 runs (109 atoms): 4 to 22 s each on one shared H100.", "relaxations at each charge, in r²SCAN at the searches' cutoff, in our DFT code, 2 runs (109 atoms): 261 to 274 s each on one H100.", "single points in r²SCAN, then r²SCAN+rVV10, then PBEsol, with the search for lower states, in our DFT code, 10 runs (108 to 109 atoms): 68 to 573 s each on 8 vCPUs (AMD EPYC, AMD EPYC 9755, Intel Xeon).", "single points in HSE06, then DD-PBE0, with the search for lower states, in our DFT code, 2 runs (108 atoms): 13 to 14 s each on one H200.", "relaxations at each charge, in r²SCAN at the searches' cutoff, in our DFT code (109 atoms): 1,703 s on 4 vCPUs (AMD EPYC 9755).", "single points in HSE06, then DD-PBE0, with the search for lower states, in our DFT code, 8 runs (109 atoms): 34 to 98 s each on one H100.", "relaxations of the film with the guest taken out, in r²SCAN at the searches' cutoff, in our DFT code, 2 runs (108 atoms): 398 to 519 s each on 4 vCPUs (AMD EPYC 9755).", "the free atom in r²SCAN, in our DFT code (1 atoms): 30 s on 8 vCPUs (AMD EPYC).", "the free atom in r²SCAN+rVV10, in our DFT code (1 atoms): 38 s on 8 vCPUs (AMD EPYC).", "the free atom in PBEsol, in our DFT code (1 atoms): 22 s on 8 vCPUs (AMD EPYC).", "the free atom in HSE06, in our DFT code (1 atoms): 49 s on 8 vCPUs (AMD EPYC).", "the free atom in DD-PBE0, in our DFT code (1 atoms): 143 s on 8 vCPUs (AMD EPYC 9755).", "the guest's own crystal, relaxed in r²SCAN, in our DFT code (2 atoms): 19 s on 8 vCPUs (AMD EPYC).", "the guest's own crystal, relaxed in r²SCAN+rVV10, in our DFT code (2 atoms): 22 s on 8 vCPUs (AMD EPYC).", "the guest's own crystal, relaxed in PBEsol, in our DFT code (2 atoms): 13 s on 8 vCPUs (AMD EPYC)."]}